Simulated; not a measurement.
{"formula": "CoRh2Al3", "space_group": "P4/mmm", "property": "magnetic ground state among collinear orders", "method": {"name": "r²SCAN", "program": "dft", "known_error": "On metals of V to Ni other than oxides and halides in our tests, it told rightly whether a magnet has a net moment or is an antiferromagnet in 82 of 96, made strong magnets' net moments 14% too large on average, and gave moments to 13 of 22 that have no magnetic order. Its competing phases and elements may have used any of our builds. Put on one zero, their energies agreed within 0.13 meV per atom in nine of ten, but about one magnetic run in fifty ended in another state."}, "notes": ["The moments are spins alone, and a site's is that within a sphere whose radius is about 0.4 of its atom's shortest bond.", "The polarisation is averaged over about 0.1 eV.", "Moments that are too large can reverse the polarisation's sign, as they do in iron.", "r²SCAN puts the magnetic metals Cr, Fe and Co too low in energy beside many of their compounds, so one that has been made can seem unstable, most of all where that element is among its competing phases.", "In our tests r²SCAN made most magnetic metals' net moments too large, a few by over half. A weak moment can be several times too large, and even a large one may not be real."], "caution": "Some of these results are doubtful; see the notes after them.", "structure": {"cell": {"a": 2.945, "c": 8.734}, "sites": [["Co", "1a", 0, 0, 0], ["Rh", "2g", 0, 0, 0.3287], ["Al", "1d", 0.5, 0.5, 0.5], ["Al", "2h", 0.5, 0.5, 0.1546]], "relaxed_in": "r²SCAN", "starting_structure": "a calculated one from the Alexandria database"}, "values": {"magnetic_order": "ferromagnetic", "kind_of_order_is_decided_in_this_method": false, "net_moment_μB_per_formula_unit": 0.48, "magnetisation_T": 0.073, "site_moments_μB": {"Co": 0.7}, "spin_polarisation_at_fermi_level_percent": 42, "list_of_orders": [{"order": "spins opposed in none of the Co–Co pairs at 2.94 Å and all at 8.73 Å", "energy_meV_per_magnetic_atom": -1.5}, {"order": "spins opposed in none of the Co–Co pairs at 2.94 Å and half at 8.73 Å", "energy_meV_per_magnetic_atom": -0.2}, {"order": "parallel spins", "energy_meV_per_magnetic_atom": 0}, {"order": "spins opposed in half of the Co–Co pairs at 2.94 Å and none at 8.73 Å", "energy_meV_per_magnetic_atom": 21}, {"order": "spins opposed in all of the Co–Co pairs at 2.94 Å and none at 8.73 Å", "energy_meV_per_magnetic_atom": 66}]}, "ground_state": {"method": "r²SCAN", "program": "dft", "energy_above_hull_meV_per_atom": 3}, "notes_on_the_results": {"notes": ["By their coarse meshes of k-points, the list's energies can be several meV off.", "The magnetic order is undecided, since the lowest states are too close to rank with confidence. One of them has opposed spins and no net moment, and the values are for another.", "This is the lowest state found from 11 collinear starts. The list's distances and energies, per Co, are from rougher runs with fewer k-points, on the structure relaxed from parallel spins. With the full k-points, and relaxed only where that promised a gain, the best other state lies 1.8 meV per Co higher. The list leaves out further states, from +24 up."]}}